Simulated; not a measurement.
{"formula": "Cu2HfSe3", "space_group": "C2/m", "property": "point defect", "of": {"defect": "Se vacancy", "site": ["Se", "4i", 0.4161, 0, 0.6451]}, "method": {"name": "HSE06 supercell at one k-point, with the atoms held where r²SCAN left them after a search in PBEsol, and corrected for its size", "program": "VASP 6.6.1, with our DFT code for the band gap and the permittivities, and pydefect 0.10.1 for the correction", "known_error": "Seven anion vacancies' levels were 0.5 eV from measured ones on average."}, "notes": ["The remaining notes are on the crystal's structure and ground state.", "r²SCAN puts Cu's and Ag's filled d levels too high, so such a compound's gap is typically 0.6 to 1.1 eV too narrow, and can close."], "caution": "Some of these results are doubtful; see the notes after them.", "values": {"host_band_gap_eV": 1.27, "stable_charges": [2, 0], "transition_levels": [{"charges": "+2/0", "above_valence_band_eV": 0.56, "below_conduction_band_eV": 0.71}]}, "structure": {"cell": {"a": 19.151, "b": 3.855, "c": 6.842, "beta": 96.83}, "sites": [["Cu", "4i", 0.045, 0, 0.1596], ["Cu", "4i", 0.2906, 0, 0.5587], ["Hf", "4i", 0.3524, 0, 0.9525], ["Se", "4i", 0.0848, 0, 0.8328], ["Se", "4i", 0.2459, 0, 0.2153], ["Se", "4i", 0.4161, 0, 0.6451]], "relaxed_in": "r²SCAN", "starting_structure": "a calculated one, made by putting other elements into a structure from the Materials Project or the Crystallography Open Database and relaxing it with the learned potential PET-OMat"}, "ground_state": {"method": "r²SCAN", "program": "our DFT code", "energy_above_hull_meV_per_atom": 0, "magnetic_order": "none"}, "notes_on_the_results": {"notes": ["Charges from +2 to −2 were calculated, in a supercell of 48 atoms whose images lie 10.3 Å apart. There, at one mean-value k-point, away from Γ, VASP relaxed 15 defect structures with PBEsol, and then, with r²SCAN, the best at each charge that the defect held. A relaxation stops, often at its first step in the second functional, once it is predicted to gain under 4 meV more in the first or 8 meV in the second, and that gain is counted. One that runs out of steps may have up to 50 meV left. The size correction (after Kumagai and Oba) uses a static permittivity of 10 to 22 by axis. Of three sites it is on the one that is lowest at a charge of +2, by 0.67 and 0.89 eV in PBEsol. Its other charges were started only there, and on another site its levels may differ.", "VASP then ran HSE06 on four of the defect's structures and on the perfect cell, with the atoms held. Those are the states that were stable in r²SCAN or might become so, and the hybrid hasn't tested any other charge. The valence-band top is the perfect cell's highest level, moved by r²SCAN's step from its k-point to the true top, and the gap of 1.3 eV is HSE06's by our DFT code. These values leave out spin–orbit coupling, which narrows the ground state's gap by 0.04 eV.", "As the Fermi level rises through the gap, the defect's charge goes from +2 to 0. (+2/0) lies 0.56 eV above the valence-band top and 0.71 eV below the conduction-band bottom. It takes more than one electron at once (negative U), and there the charge +1 lies 0.39 eV higher. No negative state was found to be stable in the gap (though the crossing (0/−1) lies only 0.41 eV inside the conduction band).", "Counting from the valence-band top, the study from r²SCAN's energies, in the same gap, has (+2/0) at 0.51 eV.", "At a charge of +2, its 3 nearest Cu (at first 2.41 Å away) move about 0.45 Å outwards, and its nearest Hf (at first 2.55 Å away) moves about 0.5 Å outwards. At a charge of 0, one Cu atom nearby moves 2.3 Å, into the empty site, and then has 2 Cu at 2.41 Å and 1 Hf at 2.70 Å.", "At a charge of 0 it has in effect become Cu on Se's site beside a vacancy of Cu. No barrier to that change was calculated, so a plain vacancy may persist, with other levels. Only the nearest neighbours are listed, so longer bonds may be left out."]}, "run_times": {"this_property": ["Our DFT code, r²SCAN single point (12 atoms, 36 k-points): 31 s on 4 vCPUs (Intel Xeon).", "Our DFT code, HSE06 single point with band energies (12 atoms, 64 k-points, bands at 3 k-points): 5.1 min on 16 vCPUs (Intel Xeon).", "Our DFT code, r²SCAN single point with band energies (12 atoms, 100 k-points, bands at 4 k-points): 23 s on 4 vCPUs (Intel Xeon).", "Our DFT code, r²SCAN DFPT Γ-point phonons, permittivity and Born charges with their ground state (12 atoms, 135 k-points, 600-point k-mesh for the density and further k-points of its own for the field's response): 11 min on 16 vCPUs (Intel Xeon).", "pydefect, finite-size charge corrections, 20 runs: 2 to 3 s each on 4 vCPUs (AMD EPYC), summing to 51 s.", "Its runs, timed or not, include those on the perfect crystal, and the semilocal search for the defect's structures."]}}